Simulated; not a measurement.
{"formula": "Co4SnSe8", "space_group": "F-43m", "property": "large polarons", "method": {"name": "r²SCAN, by Fröhlich's model and Feynman's solution of it, from the band masses, the Born charges and the vibrations at Γ", "program": "dft", "known_error": "In our tests on six simple semiconductors and halides, the electrons' coupling lay within 20% of the value that follows from measurements in five (listed by Devreese, arXiv:cond-mat/0004497) and was half of it in CuCl (whose measured phonon we took from memory), and holes, edges of d or f bands and compounds of Pb, Bi or Po weren't tested."}, "notes": ["Spin–orbit coupling is left out. Where an edge is made of the levels of Sn or Se, other than s levels, it can change that carrier's mass severalfold, and the other values change with the mass.", "Masses are in electron masses, at the polar phonons' energy from each band edge, and α is the Fröhlich coupling. The model leaves out short-range forces, which can trap a carrier whatever its α.", "Here k is in the reciprocal vectors of the cell that is given.", "The remaining notes are on the crystal's structure and ground state.", "With spin–orbit coupling a gap in r²SCAN is usually too narrow, so it needn't be nearer the real one than the gap without."], "caution": "Some of these results are doubtful; see the notes after them.", "structure": {"cell": {"a": 10.283}, "sites": [["Co", "16e", 0.3809, 0.3809, 0.3809], ["Sn", "4a", 0, 0, 0], ["Se", "16e", 0.1432, 0.1432, 0.1432], ["Se", "16e", 0.6081, 0.6081, 0.6081]], "relaxed_in": "r²SCAN", "starting_structure": "a calculated one from the Alexandria database"}, "values": {"electron_frohlich_coupling": null, "electron_polaron_binding_meV": null, "electron_polaron_mass_m_e": null, "hole_frohlich_coupling": 0.105, "hole_polaron_binding_meV": 2.9, "hole_polaron_mass_m_e": 5.9, "mean_longitudinal_polar_phonon_meV": 27}, "ground_state": {"method": "r²SCAN", "program": "dft", "energy_above_hull_meV_per_atom": 32, "magnetic_order": "none"}, "notes_on_the_results": {"notes": ["ε∞ is 17.84 and ε₀ is 18.4, and 1/ε∞ − 1/ε₀, as a mean over directions, is 0.00173. The longitudinal polar modes that screen most lie between 12 and 35 meV.", "Electrons, at X: the conductivity mass is 0.28, and α uses ⟨√m⟩² = 0.27. Summed over the polar modes, α is 0.02, and with a mean phonon of 27 meV the length √(ħ/2mω) is 22.7 Å. The polaron is bound by 0.56 meV, and its mass is 0.28. None of these numbers for the electrons counts as a value, since in r²SCAN another valley at Γ, or a flat stretch of the band, lies within 0.05 eV of their edge, and the model leaves that out.", "Holes, at a point near k = (0.33, 0.33, 0): the conductivity mass is 5.8, and α uses ⟨√m⟩² = 7.1, over 2 bands. Summed over the polar modes, α is 0.10, and with a mean phonon of 27 meV the length √(ħ/2mω) is 4.4 Å. The polaron is bound by 2.9 meV, and its mass is 5.9. With the band's anisotropy, the coupling adds to the polaron's mass, to first order, as α = 0.12 would in a round band. By direction and band, the masses run from about 1.6 to 20 or more, so one mass stands for them only roughly. So heavy a carrier, with so short a length, may really be a small polaron, which this model doesn't describe.", "Each band within 0.12 eV of an edge is calculated out to 0.4 Å⁻¹ from it, and interpolated smoothly between the calculated directions. The conductivity mass is from the carriers' mean squared speed in those bands, by Boltzmann's weights. Their kT is set to two fifths of the phonons' energy, so that a parabolic band's current would be carried at that energy.", "For the coupling and the range of masses, a band is taken as a parabola in each direction, which understates α and the polaron's mass where it flattens further out. Where it doesn't reach the phonons' energy, the parabola is fitted where it comes nearest to that, and is rough. In the coupling, a split-off band counts by its Boltzmann factor at 300 K, or is left out if it's over 0.04 eV away and flat in some direction. A polaron's mass is the conductivity mass times the factor that Feynman's whole solution gives for the ellipsoid that best fits its band.", "With so narrow a calculated gap, ε∞ and a light band's mass can be far off, and the polarons' values with them.", "The remaining notes are on the crystal's structure and ground state.", "At its size, the gap in r²SCAN is typically 20 to 40% too narrow, by our tests, and can be under half the real one."]}, "run_times": {"this_property": ["r²SCAN DFPT Γ-point phonons, permittivity and Born charges with their ground state (13 atoms, 5×5×5 k-mesh, 7×7×7 k-mesh for the density and further k-points of its own for the field's response): 68 s on 16 vCPUs (AMD EPYC).", "r²SCAN single point with band energies, 4 runs (13 atoms, 5×5×5 k-mesh): from 9 s (bands at 2 k-points) to 32 s (bands at 56 k-points) on 4 vCPUs (Intel Xeon), summing to 61 s.", "r²SCAN single point with band energies (13 atoms, 5×5×5 k-mesh, bands at 99 k-points): 14 s on 16 vCPUs (AMD EPYC).", "Together these used 26 vCPU-minutes."]}}